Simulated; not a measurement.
{"formula": "Ti2CoAg", "space_group": "P4/mmm", "property": "relaxed structure and formation energy", "method": {"name": "r²SCAN", "program": "dft", "known_error": "On magnetic metals in our tests, it missed measured formation enthalpies by 0.08 eV per atom and volumes by 2% on average. Its competing phases and elements may have used any of our builds. Put on one zero, their energies agreed within 0.13 meV per atom in nine of ten, but about one magnetic run in fifty ended in another state."}, "notes": ["A learned potential took the relaxation's first steps, and DFT finished it. No distortion of lower symmetry was looked for, except any that an order of spins or orbitals brings, so the crystal may be unstable against one.", "The hull is built from a list of measured and predicted phases of these elements, in the same method. Most of those were relaxed by a learned potential and then loosely by DFT, which in a few left the potential's cell as it was.", "In our tests the cohesive energies of 22 transition metals missed by 0.4 eV per atom on average, and a compound carries its elements' errors in proportion.", "The states at the Fermi level are averaged over about 0.1 eV.", "The formation energy is relative to ω-Ti (lower in r²SCAN than its usual form), ferromagnetic fcc Co (lower in r²SCAN than its usual form) and fcc Ag.", "Our list of phases has no other structure of this formula, so none was compared.", "r²SCAN puts the magnetic metals Cr, Fe and Co too low in energy beside many of their compounds, so one that has been made can seem unstable, most of all where that element is among its competing phases. In our tests, the formation energies of CoSb, Co₂P, Zr₂Co, HfCo₂, FeGe, FeSi and Cr₃Si lay about 0.1 to 0.2 eV per atom above measured ones, but those of Pt's alloys with Cr or Fe (CrPt₃, FePt, FePt₃ and Fe₃Pt) lay about as far below.", "r²SCAN can give a metal moments that are too large, or that the real one lacks, and can choose the wrong order."], "values": {"formation_energy_eV_per_atom": -0.114, "energy_above_hull_meV_per_atom": 117, "cohesive_energy_eV_per_atom": 4.35, "band_gap_eV": 0.0, "states_at_fermi_level_per_eV_per_atom": 0.81, "unenhanced_sommerfeld_coefficient_mJ_per_K2_per_mol_of_atoms": 1.9, "density_g_per_cm3": 7.16, "volume_Å3_per_atom": 15.22, "magnetic_order": "ferromagnetic", "kind_of_order_is_decided_in_this_method": true, "net_moment_μB_per_formula_unit": 2.02, "dimensions_of_bonding": 3, "is_polar": false, "nearest_neighbours_Å": {"Ti–Co": 2.57, "Ag–Ag": 2.9}, "neighbours": {"Ti": "4 Co at 2.57 Å, 5 Ti (4 at 2.90 and 1 at 3.08 Å) and 4 Ag at 2.92 Å", "Co": "8 Ti at 2.57 Å and 4 Co at 2.90 Å [distorted cuboctahedron]", "Ag": "4 Ag at 2.90 Å and 8 Ti at 2.92 Å [cuboctahedron]"}, "shortest_distances_of_other_pairs_Å": {"Co–Ag": 3.61}, "lowest_mixture_of_other_formulas": [{"formula": "TiAg", "space_group": "P4/nmm", "share_of_atoms": 0.5, "formation_energy_eV_per_atom": -0.054, "structure_is_from": "the Materials Project"}, {"formula": "TiCo", "space_group": "Pm-3m", "share_of_atoms": 0.5, "formation_energy_eV_per_atom": -0.408, "structure_is_from": "the Materials Project"}], "energy_above_that_mixture_meV_per_atom": 117}, "structure": {"cell": {"a": 2.904, "c": 7.222}, "sites": [["Ti", "2g", 0, 0, 0.2132], ["Co", "1c", 0.5, 0.5, 0], ["Ag", "1d", 0.5, 0.5, 0.5]], "relaxed_in": "r²SCAN", "before_relaxation": {"source": "a calculated one from the Alexandria database", "space_group": "P4/mmm", "cell": {"a": 2.805, "c": 7.729}, "sites": [["Ti", "2g", 0, 0, 0.2098], ["Co", "1c", 0.5, 0.5, 0], ["Ag", "1d", 0.5, 0.5, 0.5]]}}, "run_times": {"relaxation_and_ground_state": ["The learned potential PET-OMat, first guess at the structure, which DFT may not use (4 atoms): 6 s on 4 vCPUs (AMD EPYC).", "r²SCAN single point, 12 runs: from 8 s (4 atoms, 726 k-points, light settings) to 80 s (8 atoms, 400 k-points, spin-polarised, light settings) on 4 vCPUs (Intel Xeon), summing to 5.5 min.", "r²SCAN single point, 4 runs (spin-polarised): from 14 s (8 atoms, 2,048 k-points) to 41 s (16 atoms, 1,024 k-points) on 16 vCPUs, summing to 1.7 min.", "r²SCAN relaxation (4 atoms, 600 k-points, spin-polarised, 7 steps): 32 s on 4 vCPUs (Intel Xeon).", "r²SCAN relaxation, 4 runs (spin-polarised): from 7 s (8 atoms, 324 k-points, 5 steps) to 32 s (4 atoms, 4,096 k-points, 6 steps) on 16 vCPUs, summing to 73 s.", "r²SCAN single point with band energies (4 atoms, 4,096 k-points, bands at 329 k-points, spin-polarised): 19 s on 16 vCPUs (Intel Xeon).", "Together these used 76 vCPU-minutes."]}}